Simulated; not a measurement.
{"series": "NiCp(NO)* → Ni(cyclo[CCHCHCHCH])(NO)* + H* (Cp is cyclopentadienyl, C5H5) on NiSi₂(111)", "what_changes": "the layer that covers the face", "about": "These values are gathered from the members' own records, and the series may have further members that aren't given here. A pair of members is compared in the methods that have both. The methods disagree on it if two put it in opposite orders, each by more than any stated margin, and it's otherwise too close to tell if one is within that margin. Signs are counted likewise. A percentage is null where the mean size is within the margin. Agreement between methods doesn't show that they're right.", "quantities": [{"quantity": "the top above the free molecule, in eV", "methods_and_checks": ["Plane-wave PAW DFT. rev-vdW-DF2 made the structures and vibrations, from starts that learned potentials proposed, and r²SCAN+rVV10, optB88-vdW and RPBE are single points on those structures. optB88-vdW is close kin to rev-vdW-DF2, so their agreement shows little. RPBE has no dispersion, so it binds large fragments too weakly, to the slab and to each other. A star marks what is adsorbed. Energies are electronic, with no zero-point energy unless they say so. PET-MAD ran with D3 dispersion. A covered cell keeps its whole layer, and no barrier to getting through that is counted. Against 15 barriers of small molecules on Ru, Rh, Ir and NiAl, derived from measurements (three are those of functionals that match molecular beams, one of them RPBE), the mean absolute error was 0.41 eV (46% of the mean size) in rev-vdW-DF2, 0.50 (55%) in r²SCAN+rVV10, 0.35 (39%) in optB88-vdW and 0.16 (18%) in RPBE. On average rev-vdW-DF2 put the 7 from the gas 0.56 eV (77%) too low, the 5 splittings on the surface 0.29 eV (31%) too low and the 3 recombinations 0.28 eV (22%) too high. In rev-vdW-DF2, 29 differences between them of over 0.2 eV (0.87 on average) were 58% off, and 86% had the right sign. So rev-vdW-DF2 missed our pass mark (0.2 eV and 25%, with differences under 50% off and 85% right in sign). RPBE met it. Trends between faces are barely tested. No measured case had a halogen, a precursor or a large ligand, or was on Mo or a silicide. That check is of clean faces. Among spectators only two values were checked, water's binding among O on Ru and CO's barrier to burning among O on Rh (with 0.44 of a layer, against the measured 0.5), and the mean absolute error was 0.18 eV (20% of the mean size) in rev-vdW-DF2, 0.33 (37%) in r²SCAN+rVV10, 0.18 (21%) in optB88-vdW and 0.27 (30%) in RPBE. These are too few for a pass."], "members": [{"member": "none", "rev-vdW-DF2": -0.28, "r²SCAN+rVV10": -0.44, "optB88-vdW": -0.4, "RPBE": 1.22}, {"member": "N(CH3)2*, 3 in the cell, or 2.6 a nm²", "note": "Its own record lists doubts.", "rev-vdW-DF2": 0.15, "r²SCAN+rVV10": -0.06, "optB88-vdW": 0.0, "RPBE": 2.47}, {"member": "CH3*, 6 in the cell, or 5.2 a nm²", "rev-vdW-DF2": 0.47, "r²SCAN+rVV10": 0.32, "optB88-vdW": 0.37, "RPBE": 2.12}, {"member": "I*, 6 in the cell, or 5.2 a nm²", "note": "Its own record lists doubts.", "rev-vdW-DF2": 0.57, "r²SCAN+rVV10": 0.42, "optB88-vdW": 0.51, "RPBE": 2.57}, {"member": "Cl*, 9 in the cell, or 7.8 a nm²", "note": "Its own record lists doubts. ", "rev-vdW-DF2": 1.96, "r²SCAN+rVV10": 1.98, "optB88-vdW": 1.89, "RPBE": 3.85}, {"member": "H*, 9 in the cell, or 7.8 a nm²", "note": "Its own record lists doubts. ", "rev-vdW-DF2": 0.96, "r²SCAN+rVV10": 0.99, "optB88-vdW": 0.97, "RPBE": 2.63}, {"member": "Ni*, 18 in the cell, or 15.6 a nm²", "rev-vdW-DF2": -1.88, "r²SCAN+rVV10": -2.33, "optB88-vdW": -1.71, "RPBE": -0.09}, {"member": "Si*, 18 in the cell, or 15.6 a nm²", "note": "Its own record lists doubts.", "rev-vdW-DF2": 0.53, "r²SCAN+rVV10": 0.44, "optB88-vdW": 0.31, "RPBE": 2.07}], "agreement": {"margin": 0.05, "all methods but RPBE": {"on_each_member's_sign": {"agree": 7, "disagree": 1}, "on_each_pair's_order": {"agree": 26, "disagree": 1, "too_close_to_tell": 1}}, "all methods": {"on_each_member's_sign": {"agree": 6, "disagree": 2}, "on_each_pair's_order": {"agree": 24, "disagree": 3, "too_close_to_tell": 1}}, "r²SCAN+rVV10 against rev-vdW-DF2": {"on_each_member's_sign": {"agree": 7, "disagree": 1}, "on_each_pair's_order": {"agree": 27, "disagree": 0, "too_close_to_tell": 1}, "mean_difference": -0.145, "mean_absolute_difference_as_percent_of_the_mean_size": 18.5, "mean_absolute_difference_in_changes_between_members_as_percent_of_their_mean_size": 13.7}, "optB88-vdW against rev-vdW-DF2": {"on_each_member's_sign": {"agree": 7, "disagree": 0, "too_close_to_tell": 1}, "on_each_pair's_order": {"agree": 26, "disagree": 1, "too_close_to_tell": 1}, "mean_difference": -0.0675, "mean_absolute_difference_as_percent_of_the_mean_size": 13.2, "mean_absolute_difference_in_changes_between_members_as_percent_of_their_mean_size": 10.9}, "RPBE against rev-vdW-DF2": {"on_each_member's_sign": {"agree": 7, "disagree": 1}, "on_each_pair's_order": {"agree": 24, "disagree": 2, "too_close_to_tell": 2}, "mean_difference": 1.79, "mean_absolute_difference_as_percent_of_the_mean_size": 211.2, "mean_absolute_difference_in_changes_between_members_as_percent_of_their_mean_size": 25.8}}}]}